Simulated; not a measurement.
{"formula": "K4HfO4", "space_group": "P-1", "property": "Bader charges", "method": {"name": "r²SCAN, with Bader's analysis of the density", "program": "our DFT code", "known_error": "In our tests on over 100 crystals, our DFT code's and VASP's mean charges of an element differed by 0.01 e in the median, and by about 0.3 e at most, in perchlorates, where our DFT code's match a calculation with all the electrons."}, "notes": ["A Bader charge is not an oxidation state: in a salt it's usually smaller, and in an alloy it also counts how the atoms share the space.", "Our own script averages the atoms' charges, and gives any maximum of the density on a bond between two like atoms of a non-metal or metalloid to those atoms.", "The values leave out spin–orbit coupling.", "The remaining notes are on the crystal's structure and ground state.", "The gap in r²SCAN is typically 20 to 30% too narrow, by our tests."], "values": {"mean_charges_e": {"K": 0.82, "Hf": 2.41, "O": -1.42}, "mean_basin_volumes_Å3": {"K": 20.8, "Hf": 13.5, "O": 20.7}}, "structure": {"cell": {"a": 6.534, "b": 6.528, "c": 9.774, "alpha": 71.92, "beta": 80.25, "gamma": 67.09}, "sites": [["K", "2i", 0.2245, 0.4582, 0.114], ["K", "2i", 0.2391, 0.2603, 0.523], ["K", "2i", 0.2656, 0.9059, 0.329], ["K", "2i", 0.2724, 0.0145, 0.941], ["Hf", "2i", 0.2791, 0.6548, 0.7449], ["O", "2i", 0.0371, 0.7924, 0.8746], ["O", "2i", 0.145, 0.6565, 0.5799], ["O", "2i", 0.4584, 0.3443, 0.8557], ["O", "2i", 0.466, 0.8439, 0.6933]], "relaxed_in": "r²SCAN", "starting_structure": "a calculated one from the Materials Project"}, "ground_state": {"method": "r²SCAN", "program": "our DFT code", "energy_above_hull_meV_per_atom": 0, "magnetic_order": "none"}, "run_times": {"this_property": ["Our DFT code, r²SCAN single point with Bader charges (18 atoms, 120 k-points): 21 s on 16 vCPUs (Intel Xeon)."]}}